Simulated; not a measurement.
{"formula": "BaY3Ru", "space_group": "P6_3/mmc", "property": "plasma frequency and Fermi velocity", "method": {"name": "r²SCAN", "program": "The DFT code and BoltzTraP2 26.3.1", "known_error": "In our tests on 28 metals, its plasma frequencies missed the measured ones by 13% in the median and were mostly too high, most of all in the magnets Fe and FeSn, at 1.7 and 2.6 times the measured."}, "notes": ["BoltzTraP2 interpolated the bands from 840 irreducible k-points. The sums over the Fermi surface are at 300 K, without spin–orbit coupling. The plasma frequency is Drude's, unscreened. All electrons are taken to have one mean free path λ, which isn't calculated. Correlations that make electrons heavier are left out.", "These are the figures of the magnetic order that is given, and can change much with that order."], "caution": "The crystal's structure or ground state is in some doubt; see the notes after the results.", "values": {"plasma_frequency_eV": 2.09, "rms_fermi_velocity_1e5_m_per_s": 2.82, "resistivity_times_mean_free_path_1e-16_ohm_m2": 35.0, "lowest_plasma_frequency_eV": 1.75, "highest_plasma_frequency_eV": 2.65, "resistivity_times_mean_free_path_along_best_axis_1e-16_ohm_m2": 23.3, "resistivity_times_mean_free_path_along_worst_axis_1e-16_ohm_m2": 46.7, "spin_polarisation_of_current_percent": -12}, "structure": {"cell": {"a": 7.899, "c": 6.282}, "sites": [["Ba", "2c", "1/3", "2/3", 0.25], ["Y", "6h", 0.8365, 0.673, 0.25], ["Ru", "2a", 0, 0, 0]], "relaxed_in": "r²SCAN", "starting_structure": "a calculated one from the Alexandria database"}, "ground_state": {"method": "r²SCAN", "program": "dft", "energy_above_hull_meV_per_atom": 58, "magnetic_order": "ferromagnetic", "kind_of_order_is_decided_in_this_method": false}, "notes_on_the_results": {"notes": ["The plasma frequency is 1.75 eV in the ab plane and 2.65 along c, with a root mean square of 2.09.", "The resistivity times λ is 46.7 × 10⁻¹⁶ Ω m² in the ab plane and 23.3 along c, with a harmonic mean of 35.0.", "The mean plasma frequency is 1.39 eV for the majority spin and 1.57 eV for the minority spin, which add in squares. In these sums the two spins have 0.41 and 0.31 states per eV and atom, with root-mean-square velocities of 2.48 and 3.20 × 10⁵ m/s. With one relaxation time, the current's spin polarisation is 12%, in favour of the minority spin.", "The remaining notes are on the crystal's structure and ground state.", "The magnetic order is undecided, since a rougher run with opposed spins, which are slight within the atomic spheres, ended near or below parallel spins and wasn't followed up. DFT often gives a metal weak moments that the real one lacks, so this one's may not be real."]}, "run_times": {"this_property": ["r²SCAN single point with band energies, 9 runs (10 atoms, 392 k-points, spin-polarised): from 24 s (bands at 35 k-points) to 2.5 min (bands at 840 k-points) on 16 vCPUs (Intel Xeon), summing to 12 min.", "BoltzTraP2, band interpolation and Boltzmann transport, 5 runs (10 atoms, 14 bands): from 3 s (35 irreducible k-points) to 11 s (840 irreducible k-points) on 4 vCPUs (AMD EPYC), summing to 28 s.", "Together these used 3.1 vCPU-hours."]}}